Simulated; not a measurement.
{"formula": "Co3NiSi8", "space_group": "Pm-3m", "property": "thermal expansion", "method": {"name": "the quasi-harmonic approximation to first order (Grüneisen's relation), by finite displacements in r²SCAN", "program": "The DFT code for the forces and stresses, with our own scripts for the phonons and their sums", "known_error": "In our test of r²SCAN on 24 metals, mostly elements, the mean coefficient near 300 K was typically 10% from the measured one, and nine in ten were within 27%."}, "notes": ["The phonons are frozen waves at 2 special wavevectors, in supercells of up to 24 atoms, with the crystal pulled and pushed by up to 0.8%.", "The modes and the stiffness are kept as at 0 K, so above 300 K a real crystal's coefficient usually rises further than these do.", "The full quasi-harmonic approximation, which lets the crystal soften as it swells and here, as a simplification, takes each frequency as a straight line in the strain, is no surer than the first order.", "In our test, a finer set of wavevectors typically moved the Grüneisen parameter of a group of modes by under 0.1, but by up to 0.4, and its mean frequency by up to 6%.", "The listed modes are at the volume of 0 K, and their Grüneisen parameters are for pressure from all sides. A single mode's is less sure than a group's, above all at a low frequency.", "Left out are defects, melting and other changes of phase, and any anharmonicity beyond the modes' shift with strain.", "A mean coefficient is over the directions, and at one temperature unless a range is named. The bulk moduli are Reuss's bound. Those at 0 and 300 K are the static lattice's at those temperatures' volumes, so they have only the softening that comes from swelling. The modes are grouped by frequency, and their Grüneisen parameters are weighted by heat capacity. Those, the thermal pressures and any compliances are at the volume of 0 K with zero-point motion, and the mean coefficient is the thermal pressure over three times the modulus there."], "values": {"mean_linear_expansion_at_300_K_1e-6_per_K": 8.1, "mean_linear_expansion_by_temperature_1e-6_per_K": {"100 K": 2.7, "200 K": 6.6, "300 K": 8.1, "400 K": 8.8, "500 K": 9.2, "700 K": 9.5, "1000 K": 9.7, "1300 K": 9.8}, "mean_linear_expansion_from_300_to_1000_K_1e-6_per_K": 9.3, "fully_quasi_harmonic_expansion_at_300_K_1e-6_per_K": 8.4, "mean_gruneisen_parameter_at_300_K": 1.66, "mean_frequency_by_third_of_the_modes_cm-1": {"lowest": 194, "middle": 313, "highest": 381}, "gruneisen_parameter_by_third_of_the_modes": {"lowest": 1.4, "middle": 1.8, "highest": 1.9}, "part_of_mean_expansion_by_third_of_the_modes_1e-6_per_K": {"lowest": 2.4, "middle": 2.8, "highest": 2.8}, "thermal_pressure_at_300_K_MPa_per_K": 4.6, "zero_point_swelling_percent_of_volume": 0.64, "volume_at_300_K_Å3_per_atom": 12.7, "density_at_300_K_g_per_cm3": 5.01, "static_bulk_modulus_GPa": 193, "bulk_modulus_at_0_K_GPa": 189, "bulk_modulus_at_300_K_GPa": 186, "heat_capacity_at_constant_pressure_at_300_K_J_per_K_mol_atoms": 21.4, "specific_heat_at_300_K_J_per_g_K": 0.558, "electrons_part_of_heat_capacity_J_per_K_mol_atoms": 0.2, "calculated_wavevectors": [{"at": "X", "percent_of_zone": 50.0, "modes_as_cm-1_and_gruneisen_parameter": [[129, 1.1], [129, 1.1], [134, 1.1], [134, 1.1], [199, 1.76], [200, 1.98], [217, 1.37], [218, 1.35], [235, 1.34], [235, 1.34], [254, 1.21], [254, 1.21], [268, 1.62], [274, 1.58], [277, 1.6], [291, 1.44], [302, 1.88], [302, 1.88], [304, 1.78], [304, 1.78], [312, 1.69], [327, 1.59], [349, 2.0], [349, 2.0], [356, 1.92], [356, 1.92], [374, 2.06], [374, 2.06], [380, 2.04], [380, 2.04], [383, 1.98], [388, 1.92], [398, 1.76], [400, 2.09], [400, 1.88], [406, 1.87]]}, {"at": "M", "percent_of_zone": 50.0, "modes_as_cm-1_and_gruneisen_parameter": [[125, 1.7], [136, 1.4], [136, 1.4], [146, 1.3], [180, 1.14], [188, 1.08], [188, 1.08], [194, 0.99], [245, 1.72], [245, 1.72], [260, 1.65], [265, 1.59], [281, 1.82], [281, 1.82], [284, 1.67], [292, 1.61], [319, 1.71], [319, 1.71], [320, 1.68], [332, 1.62], [348, 2.01], [356, 1.83], [358, 1.75], [362, 1.89], [362, 1.89], [363, 2.03], [363, 2.03], [365, 1.87], [368, 1.79], [368, 1.79], [369, 1.98], [379, 1.93], [393, 1.96], [402, 1.77], [402, 1.77], [410, 1.75]]}]}, "structure": {"cell": {"a": 5.324}, "sites": [["Co", "3c", 0, 0.5, 0.5], ["Ni", "1a", 0, 0, 0], ["Si", "8g", 0.2521, 0.2521, 0.2521]], "relaxed_in": "r²SCAN", "starting_structure": "an ordered model of a disordered alloy, made by putting other elements into a structure from the Materials Project or the Crystallography Open Database and relaxing it with the learned potential PET-OMat"}, "ground_state": {"method": "r²SCAN", "program": "dft", "energy_above_hull_meV_per_atom": 0, "magnetic_order": "none"}, "notes_on_the_results": {"notes": ["The wavevectors were chosen by the learned potentials PET-OMAD and PET-MAD, which give 9.7 and 10.8 × 10⁻⁶/K for the mean coefficient, on structures that the potentials relaxed and DFT didn't. In our tests such a set typically missed a denser one's mean coefficient by 1%, and one time in ten by 4%.", "No mode at these wavevectors has a negative Grüneisen parameter.", "In DFT the crystal has no imaginary mode at the wavevectors that were calculated for these numbers, near the volume that zero-point motion gives it. The electrons are smeared by 0.25 eV, which can hide an instability that comes from states near the Fermi level. The crystal is stable throughout the zone in the learned potentials PET-OMAD, PET-MAD and PET-OMat, on structures that the potentials relaxed and DFT didn't.", "A separate calculation of its harmonic spectrum, by frozen waves, found no imaginary mode at its own wavevectors."]}, "run_times": {"this_property": ["The learned potential PET-OMAD, relaxation, and quasi-harmonic phonons in supercells (12-atom unit cell): 75 s on 4 vCPUs (Intel Xeon).", "The learned potential PET-MAD, relaxation, and quasi-harmonic phonons in supercells (12-atom unit cell): 1.9 min on 4 vCPUs (Intel Xeon).", "The learned potential PET-OMat, relaxation, and quasi-harmonic phonons in supercells (12-atom unit cell): 76 s on 4 vCPUs (Intel Xeon).", "r²SCAN single point, 10 runs: from 6 s (12 atoms, 500 k-points) to 58 s (24 atoms, 100 k-points) on 4 vCPUs, summing to 3.4 min.", "r²SCAN single point, 11 runs (24 atoms): from 13 s (100 k-points) to 32 s (112 k-points) on 16 vCPUs, summing to 3.6 min.", "r²SCAN single point (24 atoms, 112 k-points): 3 s on one H100 GPU.", "Together these used 89 vCPU-minutes and 3 s of an H100."]}}